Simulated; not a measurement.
{"formula": "La2IrCu", "space_group": "P2_1/m", "property": "Bader charges", "method": {"name": "r²SCAN, with Bader's analysis of the density", "program": "our DFT code", "known_error": "In our tests on over 100 crystals, our DFT code's and VASP's mean charges of an element differed by 0.01 e in the median, and by about 0.3 e at most, in perchlorates, where our DFT code's match a calculation with all the electrons."}, "notes": ["A Bader charge is not an oxidation state: in a salt it's usually smaller, and in an alloy it also counts how the atoms share the space.", "Our own script averages the atoms' charges, and gives any maximum of the density on a bond between two like atoms of a non-metal or metalloid to those atoms.", "Electrons between the atoms, as in an electride, count as an atom's unless the density has a maximum there.", "The values leave out spin–orbit coupling."], "values": {"mean_charges_e": {"La": 1.31, "Ir": -1.82, "Cu": -0.8}, "mean_basin_volumes_Å3": {"La": 23.4, "Ir": 29.5, "Cu": 21.5}}, "structure": {"cell": {"a": 5.915, "b": 4.419, "c": 7.993, "beta": 110.52}, "sites": [["La", "2e", 0.2224, 0.25, 0.4394], ["La", "2e", 0.2332, 0.25, 0.9256], ["Ir", "2e", 0.6587, 0.25, 0.286], ["Cu", "2e", 0.6485, 0.25, 0.7869]], "relaxed_in": "r²SCAN", "starting_structure": "a calculated one from the Open Quantum Materials Database"}, "ground_state": {"method": "r²SCAN", "program": "our DFT code", "energy_above_hull_meV_per_atom": 1, "magnetic_order": "none"}, "run_times": {"this_property": ["Our DFT code, r²SCAN single point with Bader charges (8 atoms, 490 k-points): 21 s on 16 vCPUs (AMD EPYC)."]}}